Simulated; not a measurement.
{"formula": "AlPO4", "space_group": "P2_1", "property": "electric field gradients and quadrupole couplings", "method": {"name": "r²SCAN", "program": "dft", "known_error": "In our tests on 74 crystals, 83 quadrupole couplings of various elements lay typically 10% from the measured ones, and within 25% four times in five, though small ones can be far off."}, "notes": ["The gradients are for atoms at rest. Vzz is the tensor's principal value of largest size. A coupling is the size of eQVzz/h, for the isotope's tabulated quadrupole moment Q (Stone, IAEA, INDC(NDS)-0833, 2021). A site's number counts its element's sites in the structure's order.", "The remaining notes are on the crystal's structure and ground state.", "A real form can lie above another if it is made at high pressure or temperature. DFT can also misrank two forms, as r²SCAN puts rutile above anatase, and hcp Co above bcc.", "The gap in r²SCAN is typically 20 to 30% too narrow, by our tests."], "caution": "The crystal's structure or ground state is in some doubt; see the notes after the results.", "structure": {"cell": {"a": 4.982, "b": 8.299, "c": 5.09, "beta": 119.03}, "sites": [["Al", "2a", 0.0743, 0, 0.3319], ["P", "2a", 0.2536, 0.6258, 0.3234], ["O", "2a", 0.0687, 0.5162, 0.418], ["O", "2a", 0.1501, 0.7994, 0.308], ["O", "2a", 0.203, 0.5718, 1.0158], ["O", "2a", 0.4049, 0.1149, 0.4502]], "relaxed_in": "r²SCAN", "starting_structure": "a calculated one from the Materials Project"}, "values": {"sites": {"Al": {"Vzz_1e21_V_per_m2": 0.27, "asymmetry": 0.7, "Vzz_axis": "at 29° to its shortest bond (to O)", "isotope": "27Al", "quadrupole_coupling_size_MHz": 0.972, "highest_NQR_line_MHz": 0.27}, "P": {"Vzz_1e21_V_per_m2": 0.45, "asymmetry": 0.22}, "O1": {"Vzz_1e21_V_per_m2": 10.4, "asymmetry": 0.15, "isotope": "17O", "quadrupole_coupling_size_MHz": 6.44, "highest_NQR_line_MHz": 1.92}, "O2": {"Vzz_1e21_V_per_m2": 11.1, "asymmetry": 0.02, "isotope": "17O", "quadrupole_coupling_size_MHz": 6.88, "highest_NQR_line_MHz": 2.06}, "O3": {"Vzz_1e21_V_per_m2": 10.4, "asymmetry": 0.15, "isotope": "17O", "quadrupole_coupling_size_MHz": 6.45, "highest_NQR_line_MHz": 1.93}, "O4": {"Vzz_1e21_V_per_m2": 10.5, "asymmetry": 0.13, "isotope": "17O", "quadrupole_coupling_size_MHz": 6.49, "highest_NQR_line_MHz": 1.94}}}, "ground_state": {"method": "r²SCAN", "program": "dft", "energy_above_hull_meV_per_atom": 10, "magnetic_order": "none"}, "notes_on_the_results": {"notes": ["By Löwdin's projections, Al's p orbital along the axis of Vzz holds 0.36 electrons, and the two across it 0.35 each on average. These counts move charge from anions to cations, so they compare only between sites with like neighbours, and to about 0.03 electron. In our tests an imbalance of under 0.2 electron followed the gradient poorly.", "The remaining notes are on the crystal's structure and ground state.", "The crystal lies 10 meV per atom above another structure of this formula, a measured one (COD 9010367) in space group P3_121."]}, "run_times": {"this_property": ["r²SCAN single point with electric field gradients (12 atoms, 216 k-points): 16 s on 4 vCPUs (AMD EPYC).", "r²SCAN single point (12 atoms, 216 k-points): 25 s on 4 vCPUs (AMD EPYC).", "Together these used 2.7 vCPU-minutes."]}}